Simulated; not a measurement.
{"formula": "Ba8Al", "space_group": "I4/mmm", "property": "magnetic moments under pressure", "method": {"name": "r²SCAN, from cells of slightly less and more volume with the shape and atoms relaxed, at 0 K", "program": "dft", "known_error": "In our tests of r²SCAN on three strongly magnetic metals, the net moment's fall with pressure was within 12% of the measured one in two of them, but three times too small in YFe₂, and in 29 crystals whose d ln m/d ln V was 1 or more, another meta-GGA found no magnetic order in half, and typically differed by a factor of two in the rest."}, "caution": "The crystal's structure or ground state is in some doubt; see the notes after the results.", "values": {"log_moment_slope_with_log_volume": 0.71, "hydrostatic_bulk_modulus_GPa": 8.7}, "structure": {"cell": {"a": 14.932, "c": 4.712}, "sites": [["Ba", "8h", 0.363, 0.363, 0], ["Ba", "8i", 0.3351, 0, 0], ["Al", "2a", 0, 0, 0]], "relaxed_in": "r²SCAN", "starting_structure": "a calculated one from the Alexandria database"}, "ground_state": {"method": "r²SCAN", "program": "dft", "energy_above_hull_meV_per_atom": 63, "magnetic_order": "antiferromagnetic"}, "notes_on_the_results": {"notes": ["With 2% less and more volume (steps of 0.02 in ln V), and the shape and atoms relaxed, in the same magnetic order, the pressure changes by +0.18 and −0.17 GPa, which is a bulk modulus of 8.7 GPa. Each 1% of volume changes a by 0.42% and c by 0.16%.", "The integral of the spin density's size, which is 0.42 μB per atom, changes by −1.58% when squeezed and by +1.25% when stretched, so d ln m/d ln V is 0.71.", "The remaining notes are on the crystal's structure and ground state.", "Only some starts reach its moments, and DFT often gives such a metal moments that the real one lacks, so this one's may not be real."]}, "run_times": {"this_property": ["r²SCAN relaxation in a fixed cell, 5 runs (9 atoms, 192 k-points, spin-polarised): from 34 s (1 step) to 84 s (2 steps) on 16 vCPUs, summing to 4.1 min."]}}